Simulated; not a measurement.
{"material": "Pt(111) on SrMoO₄(112) (scheelite structure)", "family": "metal films on oxides and halides", "design": {"metal": "Pt(111)", "substrate": "SrMoO4(112)"}, "interface": "Pt(111) on SrMoO₄(112) (scheelite structure)", "metal_structure": "fcc", "model": "A clean film on a clean face, at 0 K. It is strained to a common cell with at least six of its atoms to a layer, and never to a smaller one or a multiple of that, even where the two lattices match, so it usually meets the face at many different sites. The work of adhesion is the work to part them, or twice the metal's surface energy if that is less. The contact angle follows from it by the Young–Dupré equation.", "method": "r²SCAN+rVV10 with PAW at 450 eV, in the DFT code. The learned potential PET-MAD searched for the face's reconstruction and the film's placing, and DFT relaxed the lowest that it found, with the ceramic's lower half held and the film's outer layers rigid. There is no dipole correction. Each material's crystal and surface energy, and an insulator's band edges, were calculated once beforehand, and aren't among this design's timed runs.", "check_against_measurements": {"summary": "The work of adhesion was compared with published wetting, mostly read at second hand (Harding 1970, Ogino 1973, Li 1992, Gladkikh 2015, and others). Nearly all is of liquid drops, whose works were divided by 0.78, the median ratio of the liquids' measured tensions to the calculated surface energies. On 46 pairs, changes were 0.73 J/m² off, against 0.84 for predicting none, but changes of substrate alone were no better than predicting none, and Fe, Co and Ni on silica came out about 1 J/m² too low. So the least change is supported only for a change of metal. A single contact angle, fitted to all pairs, does better, at 0.60. Pairs that reacted in the laboratory were left out, though some are allowed here, such as Ti on MgO. The angle was not scored, and the height and the barrier are unchecked. Three pairs that were found later, on Y₂O₃ and BaTiO₃, were missed by 0.4 to 0.6 J/m², and leave those figures nearly as they are. Only 16 of the listed crystals were compared, so the rest are unchecked, as are films of Sb, Bi and compounds.", "properties": {"work of adhesion": {"bar": "missed, with an error in a change of 0.73 J/m² where at most 0.45 was allowed, and 73% of signs right where 80% were needed", "least_change_taken_as_resolved": "0.8 J/m²"}}, "failed": {"a work of adhesion's change between two substrates": "an error in a change of 0.68 J/m², against a bar of 0.45 and 0.60 for predicting no change"}}, "known_limit": "The work to part is the strained film's, while the metal's surface energy is the unstrained one. The contact angle, the cap on the work of adhesion and any interface energy therefore mix the two, and may be biased where the strain changes the film's area by over 5%, as it does in this cell. The size of that bias wasn't calculated.", "warnings": ["There is no Hubbard U, and no spin unless the metal is a magnet, so electrons that pass to the oxide's cations are poorly described."], "work_of_adhesion_J_per_m2": 0.7, "work_to_part_J_per_m2": 0.7, "work_to_part_before_sides_relax_J_per_m2": 0.86, "work_to_part_by_PET_MAD_J_per_m2": 0.36, "given_back_as_sides_relax_J_per_m2": {"film": 0.03, "ceramic": 0.12}, "contact_angle_degrees": 132, "metal_surface_energy_J_per_m2": 2.1, "ceramic_surface_energy_mean_of_both_faces_J_per_m2": 0.75, "first_layer_above_highest_ceramic_atom_angstrom": 1.92, "first_layer_to_nearest_ceramic_atom": {"Pt–O": {"least_angstrom": 2.05, "mean_angstrom": 3.0, "film_atoms": 17, "film_atoms_near_the_least": 3, "near_means_within_angstrom": 0.35}, "Pt–Sr": {"least_angstrom": 3.33, "mean_angstrom": 4.0, "film_atoms": 17, "film_atoms_near_the_least": 5, "near_means_within_angstrom": 0.35}, "Pt–Mo": {"least_angstrom": 3.5, "mean_angstrom": 4.16, "film_atoms": 17, "film_atoms_near_the_least": 6, "near_means_within_angstrom": 0.35}}, "in_the_top_angstrom_of_a_cell_of_the_bare_face": "2 O", "area_angstrom2": 107.5, "film_principal_strains": [-0.0057, -0.0466], "angle_as_laid_between_film_shortest_in_plane_bond_and_face_shortest_repeat_degrees": 19.8, "k_mesh": [4, 2, 1], "electron_barrier_with_HSE06_edges_eV": 2.14, "ceramic_HSE06_gap_on_its_mesh_eV": 5.23, "barrier_range_over_the_middle_atoms_eV": 0.59, "barrier_definition": "The bulk's HSE06 conduction edge, lined up on the electrostatic potential at the slab's middle atoms, less the slab's r²SCAN+rVV10 Fermi level. The range is the span of those atoms' line-ups. That span is between single sites of a thin, relaxed slab, and isn't the mean's error. In 173 test designs the innermost atoms alone moved the mean by at most about 0.25 eV.", "bulk_HSE06_and_r2SCAN_edges_seconds_on_16_CPUs": 236, "crystals": ["SrMoO₄ is indexed in I41/a, with a = 5.385 Å, c = 11.894 Å, as DFT relaxed it. It started from the Crystallography Open Database's entry 4001303, which PET-MAD relaxed first."], "structure_relaxed_by_PET_MAD": {"cell_angstrom": [[0.0, 7.061, 0.0], [-15.23, 0.0, 0.0], [0.0, 0.0, 29.581]], "elements": ["O", "O", "O", "O", "O", "O", "O", "O", "Sr", "Sr", "Mo", "Mo", "Sr", "Sr", "Mo", "Mo", "O", "O", "O", "O", "O", "O", "O", "O", "O", "O", "O", "O", "O", "O", "O", "O", "Mo", "Mo", "Sr", "Sr", "Sr", "Sr", "Mo", "Mo", "O", "O", "O", "O", "O", "O", "O", "O", "O", "O", "O", "O", "O", "O", "O", "O", "Sr", "Sr", "Mo", "Mo", "Sr", "Sr", "Mo", "Mo", "O", "O", "O", "O", "O", "O", "O", "O", "Pt", "Pt", "Pt", "Pt", "Pt", "Pt", "Pt", "Pt", "Pt", "Pt", "Pt", "Pt", "Pt", "Pt", "Pt", "Pt", "Pt", "Pt", "Pt", "Pt", "Pt", "Pt", "Pt", "Pt", "Pt", "Pt", "Pt", "Pt", "Pt", "Pt", "Pt", "Pt", "Pt", "Pt", "Pt", "Pt", "Pt", "Pt", "Pt", "Pt", "Pt", "Pt", "Pt", "Pt", "Pt", "Pt", "Pt", "Pt", "Pt", "Pt", "Pt", "Pt", "Pt", "Pt", "Pt", "Pt", "Pt", "Pt", "Pt", "Pt", "Pt", "Pt", "Pt", "Pt", "Pt", "Pt", "Pt", "Pt"], "positions_angstrom": [[-1.672, 6.29, 5.5], [-9.287, 6.29, 5.5], [-1.371, 2.441, 6.338], [-8.986, 2.441, 6.338], [-7.15, 4.608, 6.568], [-14.765, 4.608, 6.568], [-6.095, 1.98, 6.823], [-13.71, 1.98, 6.823], [-3.707, 2.868, 7.239], [-11.322, 2.868, 7.239], [-1.956, 6.493, 7.163], [-9.571, 6.493, 7.163], [-5.834, 6.58, 7.258], [-13.449, 6.58, 7.258], [-15.159, 3.004, 7.159], [-7.544, 3.004, 7.159], [-3.451, 0.44, 7.301], [-11.066, 0.44, 7.301], [-2.409, 4.9, 7.852], [-10.024, 4.9, 7.852], [-0.489, 0.089, 7.988], [-8.104, 0.089, 7.988], [-5.3, 4.401, 8.649], [-12.916, 4.401, 8.649], [-0.297, 3.024, 8.914], [-7.912, 3.024, 8.914], [-5.249, 0.282, 9.538], [-12.864, 0.282, 9.538], [-3.442, 2.499, 9.692], [-11.057, 2.499, 9.692], [-2.374, 6.943, 10.152], [-9.989, 6.943, 10.152], [-5.711, 4.433, 10.372], [-13.326, 4.433, 10.372], [0.0, 0.902, 10.372], [-7.615, 0.902, 10.372], [-1.904, 4.433, 10.372], [-9.519, 4.433, 10.372], [-3.808, 0.902, 10.372], [-11.423, 0.902, 10.372], [-7.148, 5.454, 10.658], [-14.766, 5.451, 10.676], [-6.045, 2.838, 11.067], [-13.668, 2.847, 11.085], [-4.266, 5.054, 11.201], [-11.901, 5.063, 11.215], [-1.516, 2.345, 11.952], [-9.184, 2.318, 11.838], [-4.172, 0.939, 12.105], [-11.8, 0.933, 12.107], [-1.428, 5.213, 12.779], [-9.061, 5.247, 12.715], [-7.057, 0.387, 12.792], [-14.668, 0.423, 12.747], [-6.079, 4.793, 13.306], [-13.717, 4.832, 13.409], [-3.738, 5.759, 13.61], [-11.319, 5.823, 13.61], [-2.005, 2.28, 13.658], [-9.594, 2.341, 13.573], [-5.801, 2.36, 13.673], [-13.395, 2.4, 13.68], [-15.137, 5.908, 13.411], [-7.518, 5.84, 13.392], [-3.455, 3.29, 13.92], [-11.062, 3.339, 13.846], [-2.369, 0.647, 14.166], [-9.894, 0.716, 14.168], [-0.607, 2.798, 14.666], [-8.171, 2.983, 14.406], [-7.74, 6.073, 15.106], [-0.146, 6.283, 15.092], [-3.594, 2.795, 16.973], [-2.707, 7.355, 16.993], [-1.845, 4.846, 17.054], [-6.256, 3.196, 16.981], [-5.35, 7.795, 16.927], [-4.491, 5.292, 16.915], [-8.961, 3.613, 17.033], [-8.052, 1.152, 17.069], [-7.177, 5.683, 17.062], [-11.639, 4.043, 16.94], [-10.74, 1.554, 16.979], [-9.897, 6.111, 17.058], [-14.291, 4.447, 17.059], [-13.378, 1.98, 16.937], [-12.52, 6.544, 16.946], [-16.063, 2.404, 16.888], [-15.236, 6.954, 17.03], [-3.89, 4.104, 19.422], [-3.002, 1.612, 19.414], [-2.11, 6.182, 19.44], [-6.574, 4.555, 19.385], [-5.678, 2.042, 19.433], [-4.78, 6.603, 19.413], [-9.275, 4.925, 19.446], [-8.364, 2.445, 19.457], [-7.464, 7.022, 19.458], [-11.96, 5.342, 19.414], [-11.065, 2.847, 19.412], [-10.168, 7.424, 19.448], [-14.646, 5.781, 19.457], [-13.747, 3.276, 19.445], [-12.851, 0.78, 19.426], [-16.431, 3.673, 19.427], [-15.535, 1.2, 19.295], [-4.162, 5.425, 21.814], [-3.266, 2.932, 21.814], [-2.37, 0.44, 21.814], [-6.849, 5.84, 21.814], [-5.953, 3.348, 21.814], [-5.057, 0.856, 21.814], [-9.537, 6.256, 21.814], [-8.641, 3.763, 21.814], [-7.745, 1.271, 21.814], [-12.224, 6.671, 21.814], [-11.329, 4.179, 21.814], [-10.433, 1.686, 21.814], [-14.912, 7.086, 21.814], [-14.016, 4.594, 21.814], [-13.12, 2.102, 21.814], [-16.704, 5.009, 21.814], [-15.808, 2.517, 21.814], [-4.759, 2.379, 24.081], [-3.863, 6.948, 24.081], [-2.967, 4.456, 24.081], [-7.446, 2.794, 24.081], [-6.55, 7.363, 24.081], [-5.655, 4.871, 24.081], [-10.134, 3.209, 24.081], [-9.238, 0.717, 24.081], [-8.342, 5.286, 24.081], [-12.822, 3.625, 24.081], [-11.926, 1.133, 24.081], [-11.03, 5.702, 24.081], [-15.509, 4.04, 24.081], [-14.614, 1.548, 24.081], [-13.718, 6.117, 24.081], [-17.301, 1.963, 24.081], [-16.405, 6.532, 24.081]]}, "structure_relaxed_by_DFT": {"cell_angstrom": [[0.0, 7.061, 0.0], [-15.23, 0.0, 0.0], [0.0, 0.0, 29.581]], "elements": ["O", "O", "O", "O", "O", "O", "O", "O", "Sr", "Sr", "Mo", "Mo", "Sr", "Sr", "Mo", "Mo", "O", "O", "O", "O", "O", "O", "O", "O", "O", "O", "O", "O", "O", "O", "O", "O", "Mo", "Mo", "Sr", "Sr", "Sr", "Sr", "Mo", "Mo", "O", "O", "O", "O", "O", "O", "O", "O", "O", "O", "O", "O", "O", "O", "O", "O", "Sr", "Sr", "Mo", "Mo", "Sr", "Sr", "Mo", "Mo", "O", "O", "O", "O", "O", "O", "O", "O", "Pt", "Pt", "Pt", "Pt", "Pt", "Pt", "Pt", "Pt", "Pt", "Pt", "Pt", "Pt", "Pt", "Pt", "Pt", "Pt", "Pt", "Pt", "Pt", "Pt", "Pt", "Pt", "Pt", "Pt", "Pt", "Pt", "Pt", "Pt", "Pt", "Pt", "Pt", "Pt", "Pt", "Pt", "Pt", "Pt", "Pt", "Pt", "Pt", "Pt", "Pt", "Pt", "Pt", "Pt", "Pt", "Pt", "Pt", "Pt", "Pt", "Pt", "Pt", "Pt", "Pt", "Pt", "Pt", "Pt", "Pt", "Pt", "Pt", "Pt", "Pt", "Pt", "Pt", "Pt", "Pt", "Pt", "Pt", "Pt"], "positions_angstrom": [[-1.672, 6.29, 5.5], [-9.287, 6.29, 5.5], [-1.371, 2.441, 6.338], [-8.986, 2.441, 6.338], [-7.15, 4.608, 6.568], [-14.765, 4.608, 6.568], [-6.095, 1.98, 6.823], [-13.71, 1.98, 6.823], [-3.707, 2.868, 7.239], [-11.322, 2.868, 7.239], [-1.956, 6.493, 7.163], [-9.571, 6.493, 7.163], [-5.834, 6.58, 7.258], [-13.449, 6.58, 7.258], [-15.159, 3.004, 7.159], [-7.544, 3.004, 7.159], [-3.451, 0.44, 7.301], [-11.066, 0.44, 7.301], [-2.409, 4.9, 7.852], [-10.024, 4.9, 7.852], [-0.489, 0.089, 7.988], [-8.104, 0.089, 7.988], [-5.3, 4.401, 8.649], [-12.916, 4.401, 8.649], [-0.297, 3.024, 8.914], [-7.912, 3.024, 8.914], [-5.249, 0.282, 9.538], [-12.864, 0.282, 9.538], [-3.442, 2.499, 9.692], [-11.057, 2.499, 9.692], [-2.374, 6.943, 10.152], [-9.989, 6.943, 10.152], [-5.711, 4.433, 10.372], [-13.326, 4.433, 10.372], [0.0, 0.902, 10.372], [-7.615, 0.902, 10.372], [-1.904, 4.433, 10.372], [-9.519, 4.433, 10.372], [-3.808, 0.902, 10.372], [-11.423, 0.902, 10.372], [-7.152, 5.457, 10.652], [-14.766, 5.45, 10.671], [-6.036, 2.829, 11.045], [-13.662, 2.842, 11.074], [-4.261, 5.061, 11.184], [-11.908, 5.067, 11.223], [-1.522, 2.341, 11.911], [-9.184, 2.313, 11.789], [-4.175, 0.944, 12.103], [-11.79, 0.937, 12.107], [-1.432, 5.227, 12.778], [-9.083, 5.266, 12.682], [-7.051, 0.387, 12.783], [-14.65, 0.428, 12.71], [-6.08, 4.767, 13.19], [-13.726, 4.84, 13.41], [-3.75, 5.757, 13.612], [-11.323, 5.82, 13.64], [-1.998, 2.276, 13.622], [-9.586, 2.336, 13.524], [-5.79, 2.363, 13.663], [-13.394, 2.409, 13.646], [-15.138, 5.927, 13.402], [-7.512, 5.82, 13.334], [-3.44, 3.297, 13.905], [-11.052, 3.334, 13.806], [-2.363, 0.644, 14.134], [-9.857, 0.712, 14.132], [-0.595, 2.776, 14.612], [-8.172, 3.0, 14.337], [-7.671, 5.978, 15.052], [-0.129, 6.356, 15.067], [-3.6, 2.812, 16.965], [-2.716, 7.378, 16.979], [-1.845, 4.877, 17.049], [-6.276, 3.205, 16.978], [-5.38, 7.802, 16.933], [-4.504, 5.303, 16.944], [-8.979, 3.62, 17.016], [-8.074, 1.156, 17.06], [-7.2, 5.696, 17.041], [-11.656, 4.052, 16.936], [-10.752, 1.559, 16.98], [-9.9, 6.118, 17.042], [-14.318, 4.457, 17.053], [-13.408, 1.984, 16.946], [-12.54, 6.55, 16.952], [-16.099, 2.433, 16.927], [-15.254, 6.962, 17.024], [-3.912, 4.1, 19.387], [-3.014, 1.604, 19.376], [-2.127, 6.173, 19.41], [-6.59, 4.546, 19.364], [-5.699, 2.034, 19.395], [-4.796, 6.604, 19.375], [-9.291, 4.921, 19.41], [-8.386, 2.446, 19.422], [-7.486, 7.014, 19.418], [-11.977, 5.34, 19.381], [-11.079, 2.849, 19.383], [-10.183, 7.42, 19.413], [-14.664, 5.761, 19.422], [-13.757, 3.259, 19.404], [-12.862, 0.771, 19.385], [-16.448, 3.658, 19.394], [-15.543, 1.18, 19.318], [-4.147, 5.424, 21.762], [-3.251, 2.931, 21.762], [-2.355, 0.439, 21.762], [-6.835, 5.839, 21.762], [-5.939, 3.347, 21.762], [-5.043, 0.855, 21.762], [-9.522, 6.254, 21.762], [-8.626, 3.762, 21.762], [-7.731, 1.27, 21.762], [-12.21, 6.67, 21.762], [-11.314, 4.178, 21.762], [-10.418, 1.685, 21.762], [-14.898, 7.085, 21.762], [-14.002, 4.593, 21.762], [-13.106, 2.101, 21.762], [-16.69, 5.008, 21.762], [-15.794, 2.516, 21.762], [-4.744, 2.378, 24.029], [-3.848, 6.947, 24.029], [-2.952, 4.454, 24.029], [-7.432, 2.793, 24.029], [-6.536, 7.362, 24.029], [-5.64, 4.87, 24.029], [-10.12, 3.208, 24.029], [-9.224, 0.716, 24.029], [-8.328, 5.285, 24.029], [-12.807, 3.624, 24.029], [-11.911, 1.132, 24.029], [-11.016, 5.7, 24.029], [-15.495, 4.039, 24.029], [-14.599, 1.547, 24.029], [-13.703, 6.116, 24.029], [-17.287, 1.962, 24.029], [-16.391, 6.531, 24.029]]}, "run_times": ["search of a film's placings with PET-MAD (140 atoms): 255 s on 16 vCPUs (AMD EPYC).", "r²SCAN+rVV10 relaxation of a slab, 5 runs (68 to 140 atoms): 105 to 542 s each on 16 vCPUs (AMD EPYC, Intel Xeon).", "r²SCAN+rVV10 levels of a slab (140 atoms): 134 s on 16 vCPUs (AMD EPYC)."]}